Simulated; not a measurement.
{"property": "core-level binding energies and their shifts (XPS)", "surface": "Mo(110), with half a layer of O in threefold hollows (2×1)", "species": "Cl (chlorine atom), adsorbed whole. It is bonded to 3 Mo of the surface, in a hollow with no atom of the next layer beneath it.", "structure_from": "r²SCAN+rVV10 in our DFT code relaxed it, after a search with a learned potential. It's the lowest structure found in which the adsorbate stays whole, and its reactions, which may lead lower, weren't searched for. In that functional it lies at -3.97 eV from the clean slab and the free adsorbate.", "series": ["Core levels after adsorption of single atoms on Mo(110), with half a layer of O in threefold hollows (2×1), changing the element", "Core levels after adsorption of Cl on metals with adsorbed O, changing the metal, with its usual cover of O", "Core levels after adsorption of Cl on the metals, nitrides and oxides that meet in selective deposition, changing the surface"], "slab": "The slab was cut from the bulk crystal, with 4 atomic layers. The lowest 2 are held at the bulk's places. Here its cell has 64 Mo, 8 O and Cl in all, on 1.12 nm², which makes 0.89 of the added species per nm². The pattern of O is borrowed from W(110).", "definition": "A binding energy is the energy that takes one electron out of that atom's core shell, with the other electrons relaxed and the nuclei held, as in the main line of an X-ray photoelectron spectrum (XPS). It counts from the Fermi level. For a shift from a gas, the clean face's work function is added. A shift is this line less the other, so that a positive one is a higher binding energy. Its initial-state part is the change in the depth of the shell's Kohn–Sham level without a hole, and its final-state part is the rest, which is negative where the hole is better screened. Satellites, multiplets and vibrations are left out.", "method": "Plane-wave PAW DFT in VASP 6.6.1, in r²SCAN, RPBE and PBEsol, all on that one structure, with a cutoff of 450 eV, real-space projectors, Gaussian smearing of 0.15 eV, a Γ-centred 3×3 mesh, and the Coulomb kernel cut off across the vacuum. The PAW files are Mo_sv, O and Cl_GW. Each energy is the difference of two self-consistent total energies, with and without the hole (ΔSCF). The hole is spherical and has no spin, and the rest of the core is frozen. The runs have no spin. The electron goes to the Fermi level. Our own classical correction, for a charge and its mirror image with the calculated dipole, takes out the repulsion of the hole's periodic images. Charges are Bader's, from critic2, and count the hole's own. They're only a rough guide to a shift, since a hole makes its atom's basin swell, and the border between two atoms of one element moves easily. So a species' gain of Bader electrons overstates what the hole draws from the slab, most of all where its atom is bonded to the surface. A bond here is a distance within about 0.4 Å of the sum of two covalent radii.", "scale": "The calculation gives only differences, so each functional is made to match one measured line of each element, which no shift depends on: Cl 2p3/2 at 207.39 eV in HCl gas (as given by Beach, 1985); Mo 3d5/2 at 227.9 eV from the Fermi level in molybdenum (as given by the X-Ray Data Booklet).", "known_errors": "Our lab check was on faces of metals, clean and with atoms or small molecules. r²SCAN missed 19 measured shifts of the substrate's own top atoms by 0.07 eV on average, or 20% of their mean size (RPBE by 0.06 eV and PBEsol by 0.06 eV), and by 0.1 at most, and had the right sign in 15 of the 15 of 0.2 eV or more. It missed 34 binding energies by 0.20 eV on average, or 0.05% (RPBE by 0.26 eV and PBEsol by 0.27 eV), and by 0.7 at most. In a change of those from one species or surface to another it missed by 0.29 eV, or 23% of the changes' mean size. That met our own marks. On the molecules by which we chose the PAW files, r²SCAN's shifts differed on average from those of all-electron PySCF, whose whole core relaxes, by 0.09 eV for Cl (3%; 7 molecules; 0.03 eV in the final-state part alone) and 0.17 eV for Mo (3%; 4 molecules; 0.04 eV in the final-state part alone). In tests on Al, Cu or Ru, a line moved by 0.02 eV on average and 0.07 at most with the holes twice as far apart, at the same coverage (6 holes, in PBEsol); by 0.01 eV on average and 0.02 at most with a finer k-mesh (6 holes, in PBEsol); by 0.04 eV on average and 0.14 at most with a cutoff of 600 eV and exact projectors (6 holes, in r²SCAN). At the top of a tall species the holes' distance moved one by 0.11 eV. No thicker slab of a metal was tested. No shift of a surface species from a free molecule was checked against measurements, and such a one also has the error of the face's vacuum level. The lines are for this coverage, and include the field of the species in the other cells. In three PBEsol tests outside metals, a quarter of the coverage moved a line by 0.14 to 0.37 eV, or 14 to 27% of the species' change to the vacuum level. A line also depends on its structure: bonds 0.02 Å shorter moved one molecule's Hf 4f by 0.22 eV.", "substrate": {"about": "Its own lines are of a hole in a supercell of 64 atoms of the bulk crystal, at the slab's calculated lattice. The scales' crystals have lattices of their own, so even a pure metal's line can differ a little from the one that sets its scale.", "binding_energy_eV": {"Mo 3d5/2": {"r²SCAN": 227.9, "RPBE": 227.9, "PBEsol": 227.9}}, "clean_face's_work_function_eV": {"r²SCAN": 5.09, "RPBE": 4.9, "PBEsol": 5.16}, "work_function_with_the_species_in_r²SCAN_eV": 5.15}, "lines": [{"line": "Cl 2p3/2", "atom": "Cl1", "which_is": "Cl, bonded to 3 Mo of the surface", "atoms_like_it_with_itself": 1, "bond_lengths_ang": {"surface Mo": [2.47, 2.57, 2.65]}, "height_over_the_clean_face's_outermost_heavy_atom_ang": 0.8, "binding_energy_eV": {"r²SCAN": 198.89, "RPBE": 198.95, "PBEsol": 199.0}, "shifts": [{"from": "free HCl's Cl bonded to H", "eV": {"r²SCAN": -3.41, "RPBE": -3.54, "PBEsol": -3.23}, "initial-state_part_in_r²SCAN_eV": 0.88, "final-state_part_in_r²SCAN_eV": -4.29}], "in_r²SCAN": {"bader_charge_without_and_with_the_hole_e": [-0.54, -0.03], "species'_gain_of_bader_electrons_with_the_hole": 0.49, "correction_for_the_hole's_images_already_included_eV": -0.01}}, {"line": "Mo 3d5/2", "atom": "Mo2", "which_is": "surface Mo bonded to O and 10 Mo, and to Cl of the species", "atoms_like_it_with_itself": 2, "bond_lengths_ang": {"O": [2.07], "Mo": "2.61 to 3.22", "species Cl": [2.65]}, "height_over_the_clean_face's_outermost_heavy_atom_ang": -1.1, "binding_energy_eV": {"r²SCAN": 228.09, "RPBE": 228.04, "PBEsol": 228.04}, "shifts": [{"from": "the substrate's own line", "eV": {"r²SCAN": 0.19, "RPBE": 0.15, "PBEsol": 0.15}, "initial-state_part_in_r²SCAN_eV": 0.34, "final-state_part_in_r²SCAN_eV": -0.15}], "in_r²SCAN": {"bader_charge_without_and_with_the_hole_e": [0.48, 0.04], "range_of_the_like_atoms'_initial-state_shifts_from_this_one_eV": [0.0, 0.1], "correction_for_the_hole's_images_already_included_eV": 0.0}}, {"line": "Mo 3d5/2", "atom": "Mo3", "which_is": "surface Mo bonded to 2 O and 10 Mo, and to Cl of the species", "atoms_like_it_with_itself": 1, "bond_lengths_ang": {"O": [2.05, 2.07], "Mo": "2.68 to 3.16", "species Cl": [2.57]}, "height_over_the_clean_face's_outermost_heavy_atom_ang": -1.1, "binding_energy_eV": {"r²SCAN": 228.36, "RPBE": 228.31, "PBEsol": 228.31}, "shifts": [{"from": "the substrate's own line", "eV": {"r²SCAN": 0.46, "RPBE": 0.42, "PBEsol": 0.41}, "initial-state_part_in_r²SCAN_eV": 0.57, "final-state_part_in_r²SCAN_eV": -0.11}], "in_r²SCAN": {"bader_charge_without_and_with_the_hole_e": [0.73, 0.27], "correction_for_the_hole's_images_already_included_eV": 0.0}}], "agreement_of_the_functionals": {"shifts_whose_sign_they_agree_on": 3, "shifts_whose_sign_they_disagree_on": 0, "their_mean_span": "0.13 eV, or 10% of the shifts' mean size"}, "clean_face's_top_atoms'_binding_energies_in_r²SCAN_eV": ["Mo bonded to 2 O and 10 Mo, 1.1 Å deep: 228.29", "Mo bonded to O and 10 Mo, 1.2 Å deep: 228.05", "Mo bonded to 14 Mo, 3.4 Å deep: 228.01"], "structure": {"about": "In Å, with z along the outward normal. The atoms with lines are numbered, and the rest of the species and the slab's nearest atoms follow.", "cell_ang": [[10.891, 0.0, 0.0], [-3.63, 10.268, 0.0], [0.0, 0.0, 19.0]], "atoms": ["Cl1 0.00 0.00 0.00", "Mo2 0.25 1.76 -1.96", "Mo3 -1.43 -0.91 -1.93", "O -2.90 0.04 -0.85", "O 1.77 2.60 -0.83", "O -1.93 -2.59 -0.82", "Mo 1.25 -0.89 -1.94", "Mo -2.35 1.66 -1.97", "Mo -0.60 4.26 -2.01", "Mo -0.51 0.39 -4.19", "Mo 1.31 2.96 -4.17", "Mo -0.50 -3.49 -1.95", "Mo -2.33 -2.20 -4.19", "Mo -4.24 -0.83 -2.04", "O 2.74 0.01 -0.83", "Mo 3.14 1.63 -1.96", "Mo -1.43 2.95 -4.22", "Mo -3.33 -3.38 -2.04", "Mo 2.24 4.19 -1.96", "Mo -3.23 0.38 -4.17", "Mo 0.38 -2.17 -4.20", "Mo 2.20 0.39 -4.14", "O 0.78 5.13 -0.85"]}, "run_times": ["the ground state of a slab in VASP, in PBEsol and then RPBE and then r²SCAN (73 atoms): 2,211 s on 16 vCPUs (Intel Xeon).", "a core hole of a slab in VASP, in PBEsol and then RPBE and then r²SCAN, 3 runs (73 atoms): 2,630 to 3,598 s each on 16 vCPUs (AMD EPYC, Intel Xeon)."]}